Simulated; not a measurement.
{"formula": "Co2TiSn", "space_group": "Fm-3m", "property": "relaxed structure and ground state", "method": {"name": "PBE", "program": "dft", "in_general": "The crystal is relaxed with density functional theory in a plane-wave PAW code, using PBE, a GGA functional, with spin. DFT starts from a learned potential's guess (PET-MAD or PET-OMat) where that lies near the starting structure, and from the starting structure too where the guess goes far. A few collinear magnetic orders are tried wherever a moment survives, and the relaxation keeps the starting symmetry unless such an order lowers it. All this is at 0 K, for perfectly ordered crystals, without zero-point energy, spin–orbit coupling, a Hubbard U or long-range dispersion forces."}, "structure": {"cell": {"a": 6.09}, "sites": [["Co", "8c", 0.25, 0.25, 0.25], ["Ti", "4a", 0, 0, 0], ["Sn", "4b", 0.5, 0.5, 0.5]], "relaxed_in": "PBE", "starting_structure": "a measured one from the Crystallography Open Database", "before_relaxation": {"space_group": "Fm-3m", "cell": {"a": 6.076}, "sites": [["Co", "8c", 0.25, 0.25, 0.25], ["Ti", "4a", 0, 0, 0], ["Sn", "4b", 0.5, 0.5, 0.5]]}}, "values": {"volume_Å3_per_atom": 14.12, "density_g_per_cm3": 8.36, "formation_energy_eV_per_atom": -0.366, "band_gap_eV": 0.0, "magnetic_order": "ferromagnetic", "net_spin_moment_μB_per_formula_unit": 2.0, "largest_atomic_spin_moment_μB": 1.07}, "measured": ["Measured at an unlisted temperature: a = 6.076 Å (Journal of Magnetism and Magnetic Materials 30, 374, 1983; COD 1525529). The relaxed volume is 0.7% larger."], "notes_on_the_results": {"notes": ["Relaxed Co₂TiSn: space group Fm-3m, 4 atoms in the primitive cell, 14.12 Å³ per atom, 8.36 g/cm³", "Neighbours: Co has 4 Ti at 2.64 Å, 4 Sn at 2.64 Å and 6 Co at 3.05 Å. Ti has 8 Co at 2.64 Å and 6 Sn at 3.05 Å. Sn has 8 Co at 2.64 Å and 6 Ti at 3.05 Å.", "Formation energy: −0.366 eV per atom, from ferromagnetic hcp Co (space group P6_3/mmc), hcp Ti (space group P6_3/mmc) and grey Sn (space group Fd-3m).", "Magnetism: ferromagnetic, with a net moment of 2.00 μB per formula unit (μ₀M = 0.413 T). The moments within atomic spheres, whose radii are about 0.4 of each atom's shortest bond and so grow with it, are Co 1.07, Ti −0.04 μB.", "This is the lowest state found from eight collinear starts. On the structure relaxed from parallel spins, rougher runs with fewer k-points give the states these energies in meV per Co, by the share of Co–Co pairs that are opposed: parallel, 0; 1/6 at 3.05 Å, +41; half at 3.05 Å (0.8 μB on Co), +71; 1/3 at 3.05 Å, +76. With each relaxed and with the full k-points, the best other state of short period lies 65 meV per Co higher. An order that turns over less often, as with two layers up and two down, or unevenly, as with one spin in four, lies closer to parallel spins, at +38 meV per Co with the full k-points, but isn't counted as the best other state. The list leaves out further states, from +91 up.", "Band gap (PBE): none, so it is a metal. Its electrons could fill whole bands, but these overlap the next by at least 0.75 eV. The density of states at the Fermi level, averaged over about 0.1 eV, is 0.26 per eV per atom. Its spin polarisation is 100%, in favour of the majority spin. It is a half-metal: the minority spin has a gap of 0.49 eV, with the Fermi level 0.24 eV above the gap's lower edge."]}, "run_times": {"this_calculation": ["PBE single point, 10 runs: from 3 s (4 atoms, 6×6×6 k-mesh, spin-polarised) to 26 s (16 atoms, 384 k-points, spin-polarised) on 4 vCPUs (AMD EPYC), summing to 76 s.", "PBE relaxation, 3 runs (spin-polarised): from 4 s (4 atoms, 9×9×9 k-mesh, 4 steps) to 14 s (8 atoms, 360 k-points, 7 steps) on 4 vCPUs (AMD EPYC), summing to 28 s.", "PBE relaxation (16 atoms, 243 k-points, spin-polarised, 7 steps): 49 s on 16 vCPUs (Intel Xeon).", "PBE single point, 2 runs (4 atoms, 8×8×8 k-mesh, spin-polarised, light settings): 5 to 9 s each on 4 vCPUs (AMD EPYC).", "PBE single point with band energies, 2 runs (4 atoms, 16×16×16 k-mesh, spin-polarised): 5 s (bands at 11 k-points) and 8 s (bands at 132 k-points) on 4 vCPUs (AMD EPYC).", "Together these used 22 vCPU-minutes."]}}